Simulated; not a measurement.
{"material": "amorphous Si₃₆Ge₈Se₅₆", "family": "selector and phase-change alloys", "design": {"base": "Se", "second": "Si", "second_percent": 36, "third": "Ge", "third_percent": 8, "fourth": null, "fourth_percent": 0}, "nominal_atomic_percent": {"Ge": 8.0, "Se": 56.0, "Si": 36.0}, "method": "One cell of this glass, which learned potentials quenched from the melt and DFT then relaxed. One cell's values scatter about the glass's. The melts were cooled under a load, which was chosen to bring six trial glasses near their measured densities. So fast a quench leaves more disorder than a real glass has, and the composition may really crystallise or unmix. VASP then calculated the cells in r²SCAN+rVV10 at one k-point, without spin. A cell counts as relaxed if no force is over 0.15 eV/Å. A learned potential proposes how the ions follow a strain or a field, and directions in which it slides are pinned. That can leave one cell's modulus a fifth too high. The moduli are Voigt's averages, an upper bound. Neighbours are counted within 0.4 Å of the sum of their covalent radii but not across four-membered rings, and their means are over the atoms. The mean bond length averages each kind of bond's median. The formation energy is from the elements' crystals and molecules, whose runs had their own cutoff and k-meshes, with no correction. The electrons' responses are plain r²SCAN's. The spectrum is of independent electrons on a finer mesh, with the empty bands raised by HSE06's shift. Tauc's line is fitted where α is 100,000 to 400,000 per cm. The index is at 1550 nm, from that spectrum alone. The index leaves out the defects' absorption, below the Tauc gap or under 0.25 eV in r²SCAN. A nearly gapless cell's index can be a fifth from the others'.", "check_against_measurements": {"summary": "Against measurements on chalcogenide films and glasses, this method's mean error, and its root-mean-square error in a change, were: density 3% low and 4% (32 cases, and 1 with no value); Young's modulus 14% low and 20% (32 cases); index 7% high and 11% (18 cases); dielectric constant κ 4% high and 24% (8 cases, and 2 with no value); Tauc gap 22% low and 29% (27 cases). Over amorphous materials of all sorts, they were 1% high and 2% for 50 bond lengths, and 1% high and 13% for 53 coordination numbers. Between like materials the Tauc gap did no better than predicting no change. There were too few cases to judge dielectric constant κ. No formation energy or thermal conductivity was compared.", "properties": {"density": {"bar": "met", "least_change_taken_as_resolved": "10%"}, "Young's modulus": {"bar": "missed, with an error in a change of 20%, against a bar of 13% and 44% for predicting no change", "least_change_taken_as_resolved": "22%"}, "refractive index": {"bar": "missed, with an error in a change of 11%, against a bar of 3.5% and 22% for predicting no change", "least_change_taken_as_resolved": "13%"}, "mean bond length": {"bar": "missed, with an error in a change of 2.7% among films, against a bar of 2% and 22% for predicting no change", "least_change_taken_as_resolved": "4%"}, "mean coordination number": {"bar": "missed, with an error in a change of 13% (15% among films), against a bar of 10% and 69% for predicting no change", "least_change_taken_as_resolved": "17%"}}, "failed": {"Tauc gap, between like materials": "an error in a change of 29%, against a bar of 9% and 24% for predicting no change"}}, "atoms_in_the_cell": {"Ge": 8, "Se": 56, "Si": 36}, "density_g_per_cm3": 3.554, "youngs_modulus_gpa": 24.547, "mean_coordination": 2.82, "mean_bond_length_angstrom": 2.331, "formation_energy_ev_per_atom": -0.292, "static_dielectric_constant": 8.29, "refractive_index": 2.468, "tauc_gap_ev": 2.002, "bulk_modulus_gpa": 15.789, "shear_modulus_gpa": 9.891, "electronic_dielectric_constant": 6.036, "hse06_gap_between_levels_at_gamma_ev": 1.092, "failures": [], "structure_from_the_learned_potential": {"cubic_cell_side_angstrom": 14.044, "positions_angstrom": {"Ge": [[0.67, 3.969, 4.674], [10.95, 7.922, 6.107], [13.903, 0.958, 6.96], [9.808, 10.934, 10.838], [11.61, 4.808, 2.613], [8.878, 9.368, 6.504], [7.415, 7.288, 12.315], [9.859, 1.876, 4.852]], "Se": [[0.421, 11.858, 5.364], [12.542, 7.469, 0.805], [2.493, 11.043, 7.834], [12.363, 8.581, 4.233], [6.173, 6.552, 10.337], [6.178, 13.862, 8.649], [10.68, 10.684, 13.743], [1.977, 7.516, 3.083], [1.837, 0.566, 9.375], [5.38, 1.915, 2.282], [7.962, 8.427, 4.375], [8.879, 7.808, 1.289], [7.585, 11.893, 11.464], [3.772, 11.719, 10.994], [7.894, 11.33, 1.971], [12.559, 8.832, 11.346], [9.354, 0.808, 6.932], [7.541, 4.801, 3.614], [5.476, 6.87, 1.939], [6.135, 9.987, 8.509], [1.797, 9.093, 12.328], [11.896, 0.997, 9.617], [6.765, 12.429, 5.311], [13.96, 6.118, 5.267], [4.22, 12.444, 1.598], [10.16, 11.382, 5.113], [6.562, 0.805, 13.064], [13.851, 1.276, 12.444], [6.19, 9.365, 13.012], [3.147, 4.638, 10.567], [10.233, 0.515, 13.144], [3.469, 13.617, 5.718], [0.559, 4.547, 8.571], [5.565, 4.442, 13.419], [12.534, 7.75, 7.972], [9.336, 11.717, 8.433], [0.985, 12.362, 13.842], [4.624, 9.876, 4.051], [8.463, 3.414, 0.805], [12.612, 11.766, 2.228], [8.079, 5.986, 7.164], [13.935, 1.771, 1.689], [9.059, 8.322, 10.618], [3.006, 8.085, 9.337], [3.03, 2.031, 13.319], [12.244, 1.261, 4.85], [4.846, 6.489, 5.529], [13.917, 11.958, 10.407], [2.538, 4.391, 3.225], [2.012, 5.635, 13.936], [3.368, 3.108, 7.184], [11.852, 5.488, 10.922], [9.112, 0.465, 3.02], [6.336, 2.139, 5.762], [8.77, 3.366, 11.213], [11.309, 4.237, 7.399]], "Si": [[9.73, 4.309, 4.118], [11.692, 1.705, 11.813], [4.032, 6.75, 10.921], [3.369, 2.283, 3.334], [4.746, 8.486, 0.467], [11.248, 10.318, 3.364], [13.09, 5.658, 7.313], [10.84, 3.86, 12.129], [12.972, 2.937, 3.381], [13.867, 0.2, 10.437], [4.012, 10.16, 9.31], [4.244, 7.683, 3.666], [0.622, 11.382, 3.186], [1.572, 0.799, 2.909], [12.588, 9.363, 13.566], [7.129, 6.488, 5.151], [7.165, 0.223, 6.641], [10.481, 4.471, 0.397], [10.081, 5.6, 6.062], [4.086, 1.747, 5.514], [9.693, 9.918, 1.627], [5.159, 2.317, 0.046], [1.236, 14.011, 5.183], [8.521, 12.49, 3.865], [7.252, 11.894, 9.25], [3.892, 10.215, 1.915], [1.104, 3.068, 6.87], [10.827, 7.401, 11.735], [0.731, 10.069, 0.054], [8.49, 2.021, 13.033], [1.966, 12.813, 1.831], [3.37, 4.23, 12.775], [3.174, 7.439, 13.095], [1.659, 9.592, 2.185], [10.476, 6.829, 14.021], [2.016, 12.308, 9.646]]}}, "structure_relaxed_by_dft": {"cubic_cell_side_angstrom": 14.111, "positions_angstrom": {"Ge": [[0.617, 3.787, 4.475], [10.88, 8.068, 6.136], [14.014, 0.993, 7.032], [9.828, 11.112, 10.912], [11.424, 4.298, 2.771], [8.811, 9.59, 6.522], [7.565, 7.317, 12.463], [9.771, 1.854, 4.906]], "Se": [[0.419, 11.966, 5.376], [12.691, 7.453, 0.802], [2.574, 11.066, 7.808], [12.418, 8.725, 4.327], [6.258, 6.578, 10.505], [6.139, 13.902, 8.669], [10.689, 10.579, 13.843], [1.842, 7.601, 3.353], [1.841, 0.554, 9.223], [5.401, 1.931, 2.282], [7.895, 8.509, 4.425], [9.029, 7.767, 1.525], [7.579, 11.988, 11.545], [3.795, 11.83, 10.981], [7.926, 11.36, 2.018], [12.65, 8.947, 11.452], [9.339, 0.791, 6.998], [7.485, 4.872, 3.672], [5.338, 6.828, 2.017], [6.215, 10.02, 8.625], [1.831, 9.15, 12.408], [11.955, 1.049, 9.703], [6.774, 12.462, 5.359], [13.234, 5.694, 4.617], [4.228, 12.418, 1.585], [10.207, 11.492, 5.143], [6.828, 0.838, 13.32], [14.102, 1.323, 12.381], [6.344, 9.38, 13.27], [3.167, 4.724, 10.596], [10.497, 0.57, 13.293], [3.501, 13.693, 5.646], [0.736, 4.982, 8.015], [5.716, 4.451, 13.391], [12.653, 7.783, 7.785], [9.379, 11.851, 8.538], [1.001, 12.394, 13.906], [4.654, 9.894, 4.087], [8.803, 3.443, 1.026], [12.66, 11.845, 2.244], [7.979, 6.06, 7.249], [13.942, 1.449, 1.607], [9.144, 8.4, 10.706], [3.077, 8.145, 9.391], [3.176, 2.055, 13.345], [12.142, 1.176, 4.915], [4.774, 6.515, 5.605], [14.021, 12.04, 10.392], [2.485, 4.376, 3.076], [2.124, 5.669, 13.98], [3.39, 3.152, 7.097], [11.985, 5.602, 11.025], [9.054, 0.468, 3.047], [6.364, 2.13, 5.775], [8.938, 3.496, 11.497], [11.222, 4.333, 7.534]], "Si": [[9.57, 4.31, 4.358], [11.913, 1.775, 11.901], [4.097, 6.825, 10.987], [3.37, 2.292, 3.291], [4.776, 8.49, 0.512], [11.305, 10.416, 3.394], [12.966, 5.692, 7.023], [11.084, 3.937, 12.257], [13.032, 2.568, 3.328], [13.975, 0.217, 10.396], [4.069, 10.224, 9.34], [4.159, 7.714, 3.754], [0.616, 11.443, 3.198], [1.618, 0.735, 2.913], [12.699, 9.401, 13.702], [7.055, 6.584, 5.218], [7.15, 0.2, 6.681], [10.64, 4.682, 0.397], [9.996, 5.728, 6.179], [4.114, 1.763, 5.458], [9.732, 9.942, 1.724], [5.288, 2.361, 0.046], [1.259, 0.001, 5.186], [8.529, 12.538, 3.905], [7.271, 11.978, 9.326], [3.883, 10.19, 1.953], [1.128, 3.099, 6.727], [10.915, 7.517, 11.831], [0.781, 10.087, 0.103], [8.747, 2.056, 13.251], [1.983, 12.816, 1.835], [3.483, 4.27, 12.797], [3.236, 7.507, 13.142], [1.644, 9.6, 2.26], [10.564, 7.0, 0.02], [2.053, 12.361, 9.589]]}}, "run_times": ["melt and quench on a learned NEP in LAMMPS, and an anneal on PET-MAD-S 1.6, 6 runs (100 atoms): 736 to 1,234 s each on 4 vCPUs (AMD EPYC, Intel Xeon).", "r²SCAN+rVV10 relaxation in VASP, 6 runs (100 atoms): 340 to 2,142 s each on 16 vCPUs (AMD EPYC, Intel Xeon).", "r²SCAN response to a field in VASP, 3 runs (100 atoms): 1,290 to 1,538 s each on 16 vCPUs (AMD EPYC, Intel Xeon).", "r²SCAN+rVV10 force constants in VASP, 3 runs (100 atoms): 477 to 768 s each on 16 vCPUs (AMD EPYC, Intel Xeon).", "r²SCAN+rVV10 elastic constants in VASP, 6 runs (100 atoms): 780 to 1,358 s each on 16 vCPUs (AMD EPYC).", "HSE06 levels in VASP, 4 runs (100 atoms): 124 to 275 s each on 16 vCPUs (AMD EPYC, Intel Xeon).", "r²SCAN optical spectrum in VASP, 4 runs (100 atoms): 415 to 584 s each on 16 vCPUs (AMD EPYC).", "r²SCAN response to a field in VASP, with no result: 7,107 s on 16 vCPUs (AMD EPYC)."]}